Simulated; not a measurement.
{"step": "Si–H → bare Si + H in a nearby bond", "site": "a dangling bond on Si, backed by three Si", "place": "0.4 Å into the Si from interface 1, the upper (001) face of Si under SiO₂", "stack": "HfO₂/SiO₂ on Si(001)", "series": ["H that leaves one passivated site, to end in a nearby bond (at H104, a dangling bond on Si, backed by three Si) in a stack of HfO₂/SiO₂ on Si(001), by the charge", "the step X–H → bare X + H in a nearby bond (X is the site's own atom), at the dangling bonds in a stack of HfO₂/SiO₂ on Si(001)", "X–H → bare X + H in a nearby bond (X is the site's own atom), at the dangling bond that H104 leaves in a stack of HfO₂/SiO₂ on Si(001), and in stacks of the same bonding, by the channel's share of Ge"], "model": "The clean cell has 289 atoms and is 10.9 × 10.9 Å in the plane. It repeats 16 Å of Si, 6 Å of amorphous SiO₂, 10 Å of amorphous HfO₂ and 6 Å of amorphous SiO₂, with no vacuum. The cell is a periodic stack of 16 Å of Si(001), at its own r²SCAN lattice in the plane, and 10 Å of amorphous HfO₂, of about 9.5 g/cm³, with 6 Å of amorphous SiO₂ between them on each side. The channel's two faces have 24 Si–O and 4 Si–H bonds, and 2 Si–Si between their own atoms. The film has just enough oxygen to close every shell. The learned potentials NEP89 and PET-MAD melted the film and cooled it over about 160 ps, with restraints that kept the faces' chosen bonds, the layers and a small dipole, and kept it from crystallising. It was chosen from several such quenches for a clean gap and a weak field in the channel, in r²SCAN. r²SCAN made and undid 24 defects in it, to let it settle, and relaxed its atoms and its period. A real interface has many local structures, and this is only one model.", "method": "Plane-wave PAW DFT in our DFT code, with waves that fade out about a cutoff of 510 eV and end at 561, the one k-point (¼, ¼, ¼) and 0.01 eV of Gaussian smearing. A model of springs sketched routes for this step, with its possible partners and the sides from which they meet. A learned potential followed those, and proposed 2 routes. The meta-GGA r²SCAN took a single point at each one's top, and relaxed the ends of each, with all atoms free in a fixed lattice. It ran a climbing-image nudged elastic band of five inner images on 2 of them, and the one with about the lowest top is given, with a preference for the named bonds and for low ends. The screened hybrid HSE06 then relaxed that route's ends and band again. The values in the double range-separated hybrid HISS are single points on HSE06's structures. The values in the GGA RPBE are single points on r²SCAN's structures. The periodic images of each stage's fitted dipole are removed by this study's own model of layered dielectrics. Every functional's start, top and end were solved with a search for lower electronic states. This is one step at one site of one model, and another mechanism can be lower. The energies have no vibrations, tunnelling or temperature.", "known_errors": "Against 10 measured activation energies of H₂'s reaction with dangling bonds and of the H's loss, with zero-point terms, HSE06 was 0.35 eV off on average (16% of their size). That missed our marks, but beat predicting no change between like cases. The others' mean misses were: HISS 0.36 eV (17%), r²SCAN 0.39 eV (18%). At the Si and Ge of a channel, its barriers counted from H₂ in the gas were on average 0.33 eV too low (21%), and its energies to free an H atom 0.48 eV too high (18%). Some of the measured barriers count from H₂ dissolved in the oxide, which could move that first error by 0.1 eV (6%) either way. Those are all in Si, SiGe, SiC or SiO₂, and no other material's, passivant's or step's energy was checked. In 162 cases drawn at random, a wider search from another seed found a top over 0.1 eV lower in r²SCAN for 11, by up to 1.05 eV (65% of its barrier). In 124 cases, VASP's r²SCAN barrier on the same structures differed by 0.01 eV on average (0.9%).", "notes": ["In r²SCAN another route's end, with the products placed otherwise, lies 0.36 eV under this one's, so the barrier from there is that much higher."], "conventions": "The reaction energy is the end's less the start's. Each is this route's own local minimum, with the reactants or the products side by side, and their lowest form can lie well under it. Atoms keep their numbers in the clean stack, but for added ones and the site's own H, which follow those, and z runs across the layers. Each near atom is given in one periodic image, so a bond may cross the cell's edge. An IAO charge is an atom's charge in our DFT code's intrinsic atomic orbitals.", "bonds_in_HSE06": {"broken": ["Si82–Si90", "Si93–H290"], "formed": ["Si82–H290", "Si90–H290"]}, "barrier_eV": {"HSE06": 2.53, "HISS": 2.8, "r²SCAN": 2.42, "RPBE": 2.29}, "reverse_barrier_eV": {"HSE06": 0.7, "HISS": 0.81, "r²SCAN": 0.66, "RPBE": 0.53}, "reaction_energy_eV": {"HSE06": 1.83, "HISS": 1.98, "r²SCAN": 1.76, "RPBE": 1.76}, "agreement_of_the_functionals": {"spread_of_the_barrier": "0.51 eV, or 20% of HSE06's barrier", "all_give_the_reaction_energy_one_sign": true}, "paths": {"HSE06": {"distance_along_it_angstrom": [0.0, 0.68, 1.31, 1.83, 2.51, 3.31, 4.01], "uncorrected_energy_eV": [0.0, 0.17, 0.8, 1.66, 2.53, 1.97, 1.83], "lengths_angstrom": {"Si82–Si90": [2.34, 2.35, 2.36, 2.38, 2.55, 2.93, 3.02], "Si82–H290": [3.22, 2.92, 2.4, 1.92, 1.59, 1.63, 1.68], "Si90–H290": [4.09, 3.52, 2.92, 2.54, 1.94, 1.57, 1.56], "Si93–H290": [1.49, 1.49, 1.5, 1.55, 2.08, 2.8, 3.16]}}, "r²SCAN": {"distance_along_it_angstrom": [0.0, 0.62, 1.29, 1.93, 2.52, 3.23, 4.0], "uncorrected_energy_eV": [0.0, 0.14, 0.77, 1.74, 2.42, 1.94, 1.76], "lengths_angstrom": {"Si82–Si90": [2.34, 2.35, 2.36, 2.39, 2.55, 2.9, 3.03], "Si82–H290": [3.23, 2.94, 2.4, 1.83, 1.59, 1.63, 1.67], "Si90–H290": [4.08, 3.57, 2.93, 2.46, 1.92, 1.58, 1.56], "Si93–H290": [1.49, 1.49, 1.5, 1.6, 2.12, 2.74, 3.17]}}}, "hydrogen's_vibrations_in_r²SCAN": {"moving_atoms_with_all_others_held": ["H290"], "harmonic_modes_per_cm": {"start": [590, 598, 2128], "top": ["850i", 719, 1679], "end": [629, 971, 1904]}, "zero_point_energy_to_add_eV": {"barrier": {"H": -0.057, "D": -0.04}, "reverse_barrier": {"H": -0.069, "D": -0.048}, "reaction_energy": {"H": 0.012, "D": 0.008}}}, "rates": {"about": "Estimates as (kT/h) exp(−barrier/kT), with any zero-point term above, and with no entropy or tunnelling. They are for atoms that already lie as at that end, so the supply of a reactant isn't in them. A barrier under 0.15 eV has none, nor has a path with no top between its ends, or an end that is held or that lies over a dip. The isotope ratio is from the harmonic partition functions of the modes above. An error of 0.1 eV is a factor of 18 at 125 °C, and of 6 at 400 °C.", "forward at 125 °C": {"log10_per_second": {"HSE06": -18.4, "HISS": -21.8, "r²SCAN": -17.0, "RPBE": -15.3}, "spread_in_decades": 6.5, "rate_over_that_with_D_for_every_moving_H": 1.9}, "forward at 400 °C": {"log10_per_second": {"HSE06": -5.4, "HISS": -7.4, "r²SCAN": -4.5, "RPBE": -3.6}, "spread_in_decades": 3.8, "rate_over_that_with_D_for_every_moving_H": 1.6}, "reverse at 125 °C": {"log10_per_second": {"HSE06": 4.9, "HISS": 3.5, "r²SCAN": 5.4, "RPBE": 7.1}, "spread_in_decades": 3.6, "rate_over_that_with_D_for_every_moving_H": 1.9}, "reverse at 400 °C": {"log10_per_second": {"HSE06": 8.4, "HISS": 7.6, "r²SCAN": 8.7, "RPBE": 9.7}, "spread_in_decades": 2.1, "rate_over_that_with_D_for_every_moving_H": 1.6}}, "electrons_in_HSE06": {"gap of Si, eV": 1.13, "start": {"iao_charges": {"H290": -0.06, "Si93": 0.07, "Si82": -0.1, "Si90": 1.07}}, "top": {"iao_charges": {"H290": 0.04, "Si93": -0.26, "Si82": 0.05, "Si90": 1.11}, "localised orbitals over the valence edge of Si": [{"eV": -0.19, "spin": "both", "filling": 1.0, "largest_shares": {"Si93": 0.19, "Si92": 0.04, "Si82": 0.03}}, {"eV": -0.09, "spin": "both", "filling": 1.0, "largest_shares": {"Si93": 0.2, "Si87": 0.04, "H290": 0.04, "Si92": 0.04}}]}, "end": {"iao_charges": {"H290": -0.17, "Si93": -0.27, "Si82": 0.19, "Si90": 1.27}, "localised orbitals over the valence edge of Si": [{"eV": -0.22, "spin": "both", "filling": 1.0, "largest_shares": {"Si93": 0.42, "Si92": 0.07, "Si82": 0.07}}]}}, "ends_in_HSE06": {"start": [{"atom": "H290", "bonds_angstrom": {"Si93": 1.491}}, {"atom": "Si93", "bonds_angstrom": {"H290": 1.491, "Si82": 2.368, "Si87": 2.377, "Si92": 2.434}, "bond_angles_degrees": [104.3, 108.9, 109.5, 109.7, 111.2, 112.9]}, {"atom": "Si82", "bonds_angstrom": {"Si90": 2.342, "Si74": 2.357, "Si77": 2.362, "Si93": 2.368}, "bond_angles_degrees": [98.8, 100.8, 106.9, 111.7, 111.8, 123.2]}, {"atom": "Si90", "bonds_angstrom": {"O101": 1.624, "O98": 1.633, "Si81": 2.314, "Si82": 2.342}, "bond_angles_degrees": [104.1, 105.0, 106.0, 109.8, 112.9, 118.5]}], "end": [{"atom": "H290", "bonds_angstrom": {"Si90": 1.562, "Si82": 1.675}, "bond_angles_degrees": [137.7]}, {"atom": "Si93", "bonds_angstrom": {"Si82": 2.325, "Si87": 2.399, "Si92": 2.442}, "bond_angles_degrees": [91.9, 97.3, 103.6]}, {"atom": "Si82", "bonds_angstrom": {"H290": 1.675, "Si93": 2.325, "Si74": 2.333, "Si77": 2.373}, "bond_angles_degrees": [84.0, 103.2, 107.9, 109.8, 112.4, 132.1]}, {"atom": "Si90", "bonds_angstrom": {"H290": 1.562, "O101": 1.596, "O98": 1.6, "Si81": 2.276}, "bond_angles_degrees": [99.6, 105.9, 109.7, 109.8, 111.6, 118.4]}]}, "near_atoms_in_HSE06_angstrom": {"start": {"H290": [1.2, -1.43, 1.27], "Si82": [0.1, -0.06, -1.43], "Si90": [-1.55, 1.15, -0.3], "Si93": [0.92, -1.86, -0.13], "O101": [-1.14, 1.97, 1.04], "O98": [-2.61, 0.03, 0.23], "Si77": [1.5, 1.36, -2.7], "Si74": [-1.21, -1.28, -2.96], "Si92": [-0.89, -3.48, -0.14], "O120": [-1.52, 0.54, 3.21], "Si119": [-1.6, 2.03, 2.59], "Si89": [-3.62, -1.18, -0.2], "Si83": [-2.51, -2.65, -1.62], "Si87": [2.83, -2.78, -1.21], "Si81": [-2.65, 2.67, -1.66], "O103": [-1.68, -3.59, 1.32], "Si85": [2.84, 2.75, -1.34], "O105": [4.0, 0.83, 1.15], "O272": [-3.11, 2.63, 2.72], "O289": [3.29, 0.15, 3.62], "Si68": [0.18, -2.72, -4.16], "Si69": [2.85, -0.01, -4.07], "Si79": [1.51, -4.08, -2.73], "Si73": [-4.0, 1.28, -2.93], "H102": [-3.35, 4.43, 0.79], "Si91": [-4.13, 3.81, -0.3], "O201": [2.48, -2.16, 4.63]}, "top, those over 0.1 Å from the start": {"H290": [0.0, 0.0, 0.0], "Si82": [0.21, -0.23, -1.56], "Si93": [0.99, -1.83, 0.12], "O98": [-2.55, -0.03, 0.16], "Si74": [-1.31, -1.31, -2.98]}, "end, those over 0.1 Å from the start": {"H290": [-0.3, 0.91, -0.77], "Si82": [0.39, -0.38, -1.59], "Si90": [-1.72, 1.32, -0.25], "Si93": [1.0, -1.82, 0.13], "O101": [-1.29, 2.09, 1.09], "O98": [-2.46, -0.04, 0.12], "Si77": [1.58, 1.31, -2.75], "Si119": [-1.64, 2.08, 2.67], "Si81": [-2.7, 2.73, -1.74], "O272": [-3.15, 2.68, 2.81]}}, "other_routes_in_r²SCAN": ["Its top lies 0.07 eV over the given one's."], "run_times": ["r²SCAN relaxation in our DFT code (289 atoms): 156 s on 16 vCPUs (AMD EPYC).", "r²SCAN single point with a search for lower states in our DFT code, 5 runs (289 atoms): 184 to 1,055 s each on 32 vCPUs (AMD EPYC, AMD EPYC 9755).", "sketches of the reaction's routes from a model of springs: 3 s on 2 vCPUs (AMD EPYC).", "searches for saddles and their ends with a learned potential, and not DFT (289 atoms): 16 s on one shared H100.", "r²SCAN single point in our DFT code, 2 runs (289 atoms): 128 to 193 s each on 16 vCPUs (AMD EPYC, Intel Xeon).", "r²SCAN relaxation of a reaction's end in our DFT code, 4 runs (289 atoms): 311 to 469 s each on 16 vCPUs (AMD EPYC 9755, Intel Xeon, Intel Xeon Platinum 8259CL).", "r²SCAN elastic band in our DFT code, 2 runs (289 atoms): 1,301 to 1,613 s each on 32 vCPUs (AMD EPYC 9755).", "HSE06 relaxation in our DFT code (289 atoms): 481 s on 32 vCPUs (AMD EPYC).", "HSE06 single point with a search for lower states in our DFT code, 5 runs (289 atoms): 74 to 99 s each on one H100.", "HSE06 relaxation of a reaction's end in our DFT code (289 atoms): 577 s on 32 vCPUs (AMD EPYC 9755).", "HSE06 relaxation of a reaction's end in our DFT code (289 atoms): 22 s on one H100.", "HSE06 elastic band in our DFT code (289 atoms): 140 s on one H100.", "HISS single point with a search for lower states in our DFT code, 4 runs (289 atoms): 92 to 130 s each on one H100.", "HISS single point with a search for lower states in our DFT code (289 atoms): 100 s on one H200.", "RPBE single point with a search for lower states in our DFT code, 5 runs (289 atoms): 114 to 227 s each on 32 vCPUs (AMD EPYC, AMD EPYC 9755, Intel Xeon).", "r²SCAN displacements of hydrogen in our DFT code, 3 runs (289 atoms): 291 to 748 s each on 16 vCPUs (AMD EPYC 9R45, Intel Xeon)."]}